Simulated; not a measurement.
{"series": "Responses to fields and strains: HfO2 with 1 Si on cation sites and n uncompensated anion vacancies, in a cell of 32 formula units, stress-free", "what_changes": "the number n", "about": "These values are gathered from the members' own records, and the series may have further members that aren't given here. A pair of members is compared in the methods that have both. The methods disagree on it if two put it in opposite orders, each by more than any stated margin, and it's otherwise too close to tell if one is within that margin. Signs are counted likewise. A percentage is null where the mean size is within the margin. Agreement between methods doesn't show that they're right.", "quantities": [{"quantity": "the polar phase's mean static permittivity", "methods_and_checks": ["DFT, for one domain at 0 K, from structures that the learned potential PET-MAD proposed. Each functional has its own relaxations. Against measurements, the static permittivity of stress-free cells in r²SCAN+rVV10 had errors of −31 to +145% (8 values) in HfO2 and its alloys and −11 to +27% (6 values) in ZrO2 and its alloys."], "members": [{"member": "n = 0 (Hf31SiO64)", "r²SCAN+rVV10": 22.3, "r²SCAN": 22.8, "PBEsol": 23.4, "LDA": 21.9, "HSE06": 21.9}, {"member": "n = 1 (Hf31SiO63)", "r²SCAN+rVV10": 21.5, "r²SCAN": 22.4, "PBEsol": 22.7, "LDA": 21.5, "HSE06": 21.6}, {"member": "n = 2 (Hf31SiO62)", "r²SCAN+rVV10": 21.5, "r²SCAN": 22.3, "PBEsol": 22.7, "LDA": 21.7, "HSE06": 21.5}], "agreement": {"margin": 0.2, "all methods": {"on_each_member's_sign": {"agree": 3, "disagree": 0}, "on_each_pair's_order": {"agree": 1, "disagree": 0, "too_close_to_tell": 2}}, "r²SCAN against r²SCAN+rVV10": {"on_each_member's_sign": {"agree": 3, "disagree": 0}, "on_each_pair's_order": {"agree": 2, "disagree": 0, "too_close_to_tell": 1}, "mean_difference": 0.733, "mean_absolute_difference_as_percent_of_the_mean_size": 3.4, "mean_absolute_difference_in_changes_between_members_as_percent_of_their_mean_size": 50.0}, "PBEsol against r²SCAN+rVV10": {"on_each_member's_sign": {"agree": 3, "disagree": 0}, "on_each_pair's_order": {"agree": 2, "disagree": 0, "too_close_to_tell": 1}, "mean_difference": 1.17, "mean_absolute_difference_as_percent_of_the_mean_size": 5.4, "mean_absolute_difference_in_changes_between_members_as_percent_of_their_mean_size": 12.5}, "LDA against r²SCAN+rVV10": {"on_each_member's_sign": {"agree": 3, "disagree": 0}, "on_each_pair's_order": {"agree": 1, "disagree": 0, "too_close_to_tell": 2}, "mean_difference": -0.0667, "mean_absolute_difference_as_percent_of_the_mean_size": 0.9, "mean_absolute_difference_in_changes_between_members_as_percent_of_their_mean_size": 75.0}, "HSE06 against r²SCAN+rVV10": {"on_each_member's_sign": {"agree": 3, "disagree": 0}, "on_each_pair's_order": {"agree": 2, "disagree": 0, "too_close_to_tell": 1}, "mean_difference": -0.1, "mean_absolute_difference_as_percent_of_the_mean_size": 0.8, "mean_absolute_difference_in_changes_between_members_as_percent_of_their_mean_size": 62.5}}}, {"quantity": "the polar phase's e33, in C/m²", "methods_and_checks": ["DFT, for one domain at 0 K, from structures that the learned potential PET-MAD proposed. Each functional has its own relaxations. Signs are for an axis along the polarisation, as counted from the fluorite structure. This quantity wasn't checked against measurements in HfO2 or ZrO2."], "members": [{"member": "n = 0 (Hf31SiO64)", "r²SCAN+rVV10": -1.51, "r²SCAN": -1.46, "PBEsol": -1.47, "LDA": -1.56, "HSE06": -1.52}, {"member": "n = 1 (Hf31SiO63)", "r²SCAN+rVV10": -1.51, "r²SCAN": -1.39, "PBEsol": -1.47, "LDA": -1.59, "HSE06": -1.39}, {"member": "n = 2 (Hf31SiO62)", "r²SCAN+rVV10": -1.59, "r²SCAN": -1.45, "PBEsol": -1.55, "LDA": -1.7, "HSE06": -1.44}], "agreement": {"margin": 0.015, "all methods": {"on_each_member's_sign": {"agree": 3, "disagree": 0}, "on_each_pair's_order": {"agree": 1, "disagree": 2}}, "r²SCAN against r²SCAN+rVV10": {"on_each_member's_sign": {"agree": 3, "disagree": 0}, "on_each_pair's_order": {"agree": 1, "disagree": 0, "too_close_to_tell": 2}, "mean_difference": 0.103, "mean_absolute_difference_as_percent_of_the_mean_size": 6.7, "mean_absolute_difference_in_changes_between_members_as_percent_of_their_mean_size": 112.5}, "PBEsol against r²SCAN+rVV10": {"on_each_member's_sign": {"agree": 3, "disagree": 0}, "on_each_pair's_order": {"agree": 2, "disagree": 0, "too_close_to_tell": 1}, "mean_difference": 0.04, "mean_absolute_difference_as_percent_of_the_mean_size": 2.6, "mean_absolute_difference_in_changes_between_members_as_percent_of_their_mean_size": 0.0}, "LDA against r²SCAN+rVV10": {"on_each_member's_sign": {"agree": 3, "disagree": 0}, "on_each_pair's_order": {"agree": 2, "disagree": 0, "too_close_to_tell": 1}, "mean_difference": -0.08, "mean_absolute_difference_as_percent_of_the_mean_size": 5.2, "mean_absolute_difference_in_changes_between_members_as_percent_of_their_mean_size": 75.0}, "HSE06 against r²SCAN+rVV10": {"on_each_member's_sign": {"agree": 3, "disagree": 0}, "on_each_pair's_order": {"agree": 1, "disagree": 1, "too_close_to_tell": 1}, "mean_difference": 0.0867, "mean_absolute_difference_as_percent_of_the_mean_size": 6.1, "mean_absolute_difference_in_changes_between_members_as_percent_of_their_mean_size": 200.0}}}, {"quantity": "the polar phase's d33 with its plane clamped, in pm/V", "methods_and_checks": ["DFT, for one domain at 0 K, from structures that the learned potential PET-MAD proposed. Each functional has its own relaxations. Signs are for an axis along the polarisation, as counted from the fluorite structure. This quantity wasn't checked against measurements in HfO2 or ZrO2."], "members": [{"member": "n = 0 (Hf31SiO64)", "r²SCAN+rVV10": -3.74, "r²SCAN": -3.67, "PBEsol": -3.8, "LDA": -3.87, "HSE06": -3.79}, {"member": "n = 1 (Hf31SiO63)", "r²SCAN+rVV10": -3.85, "r²SCAN": -3.52, "PBEsol": -3.91, "LDA": -4.1, "HSE06": -3.51}, {"member": "n = 2 (Hf31SiO62)", "r²SCAN+rVV10": -4.21, "r²SCAN": -3.81, "PBEsol": -4.29, "LDA": -4.59, "HSE06": -3.73}], "agreement": {"margin": 0.05, "all methods": {"on_each_member's_sign": {"agree": 3, "disagree": 0}, "on_each_pair's_order": {"agree": 1, "disagree": 2}}, "r²SCAN against r²SCAN+rVV10": {"on_each_member's_sign": {"agree": 3, "disagree": 0}, "on_each_pair's_order": {"agree": 2, "disagree": 1}, "mean_difference": 0.267, "mean_absolute_difference_as_percent_of_the_mean_size": 6.8, "mean_absolute_difference_in_changes_between_members_as_percent_of_their_mean_size": 70.2}, "PBEsol against r²SCAN+rVV10": {"on_each_member's_sign": {"agree": 3, "disagree": 0}, "on_each_pair's_order": {"agree": 3, "disagree": 0}, "mean_difference": -0.0667, "mean_absolute_difference_as_percent_of_the_mean_size": 1.7, "mean_absolute_difference_in_changes_between_members_as_percent_of_their_mean_size": 4.3}, "LDA against r²SCAN+rVV10": {"on_each_member's_sign": {"agree": 3, "disagree": 0}, "on_each_pair's_order": {"agree": 3, "disagree": 0}, "mean_difference": -0.253, "mean_absolute_difference_as_percent_of_the_mean_size": 6.4, "mean_absolute_difference_in_changes_between_members_as_percent_of_their_mean_size": 53.2}, "HSE06 against r²SCAN+rVV10": {"on_each_member's_sign": {"agree": 3, "disagree": 0}, "on_each_pair's_order": {"agree": 1, "disagree": 2}, "mean_difference": 0.257, "mean_absolute_difference_as_percent_of_the_mean_size": 7.4, "mean_absolute_difference_in_changes_between_members_as_percent_of_their_mean_size": 112.8}}}, {"quantity": "the tetragonal phase's mean static permittivity", "methods_and_checks": ["DFT, for one domain at 0 K, from structures that the learned potential PET-MAD proposed. Each functional has its own relaxations. Against measurements, the static permittivity of stress-free cells in r²SCAN+rVV10 had errors of −31 to +145% (8 values) in HfO2 and its alloys and −11 to +27% (6 values) in ZrO2 and its alloys."], "members": [{"member": "n = 0 (Hf31SiO64)", "note": "In r²SCAN and HSE06 the tetragonal cell has distorted with the cell's own period, and only 35% of the Hf and Zr that could have eight bonds keep them. That can halve its permittivity. The other methods are in a less distorted form. In r²SCAN+rVV10 the tetragonal cell would deform if it were wholly free, so its permittivity is only that of a held cell. The other methods weren't tested for that.", "PBEsol": 69.6, "LDA": 44.1, "HSE06": 26.1}, {"member": "n = 1 (Hf31SiO63)", "note": "In r²SCAN and HSE06 the tetragonal cell has distorted with the cell's own period, and only 44% of the Hf and Zr that could have eight bonds keep them. That can halve its permittivity. The other methods are in a less distorted form. In r²SCAN+rVV10 the tetragonal cell would deform if it were wholly free, so its permittivity is only that of a held cell. The other methods weren't tested for that. The tetragonal phase's ions don't respond linearly to fields of ±1 MV/cm in r²SCAN+rVV10, so its linear values may hold only for much smaller ones.", "PBEsol": 69.2, "LDA": 42.0, "HSE06": 29.5}, {"member": "n = 2 (Hf31SiO62)", "note": "In r²SCAN and HSE06 the tetragonal cell has distorted with the cell's own period, and only 39 to 47% of the Hf and Zr that could have eight bonds keep them. That can halve its permittivity. The other methods are in a less distorted form. In r²SCAN+rVV10 the tetragonal cell would deform if it were wholly free, so its permittivity is only that of a held cell. The other methods weren't tested for that. The tetragonal phase's atoms moved further after its cell was relaxed, which leaves a stress of 1.0 GPa in r²SCAN.", "PBEsol": 66.7, "LDA": 40.9, "HSE06": 27.8}]}, {"quantity": "the monoclinic phase's mean static permittivity", "methods_and_checks": ["DFT, for one domain at 0 K, from structures that the learned potential PET-MAD proposed. Each functional has its own relaxations. Against measurements, the static permittivity of stress-free cells in r²SCAN+rVV10 had errors of −31 to +145% (8 values) in HfO2 and its alloys and −11 to +27% (6 values) in ZrO2 and its alloys."], "members": [{"member": "n = 0 (Hf31SiO64)", "r²SCAN+rVV10": 17.3, "r²SCAN": 17.4, "PBEsol": 18.5, "LDA": 17.7, "HSE06": 16.8}, {"member": "n = 1 (Hf31SiO63)", "r²SCAN+rVV10": 17.4, "r²SCAN": 17.8, "PBEsol": 18.4, "LDA": 17.6, "HSE06": 17.2}, {"member": "n = 2 (Hf31SiO62)", "r²SCAN+rVV10": 18.1, "r²SCAN": 18.5, "PBEsol": 19.0, "LDA": 18.2, "HSE06": 17.8}], "agreement": {"margin": 0.2, "all methods": {"on_each_member's_sign": {"agree": 3, "disagree": 0}, "on_each_pair's_order": {"agree": 2, "disagree": 0, "too_close_to_tell": 1}}, "r²SCAN against r²SCAN+rVV10": {"on_each_member's_sign": {"agree": 3, "disagree": 0}, "on_each_pair's_order": {"agree": 2, "disagree": 0, "too_close_to_tell": 1}, "mean_difference": 0.3, "mean_absolute_difference_as_percent_of_the_mean_size": 1.7, "mean_absolute_difference_in_changes_between_members_as_percent_of_their_mean_size": 37.5}, "PBEsol against r²SCAN+rVV10": {"on_each_member's_sign": {"agree": 3, "disagree": 0}, "on_each_pair's_order": {"agree": 2, "disagree": 0, "too_close_to_tell": 1}, "mean_difference": 1.03, "mean_absolute_difference_as_percent_of_the_mean_size": 5.9, "mean_absolute_difference_in_changes_between_members_as_percent_of_their_mean_size": 37.5}, "LDA against r²SCAN+rVV10": {"on_each_member's_sign": {"agree": 3, "disagree": 0}, "on_each_pair's_order": {"agree": 2, "disagree": 0, "too_close_to_tell": 1}, "mean_difference": 0.233, "mean_absolute_difference_as_percent_of_the_mean_size": 1.3, "mean_absolute_difference_in_changes_between_members_as_percent_of_their_mean_size": 37.5}, "HSE06 against r²SCAN+rVV10": {"on_each_member's_sign": {"agree": 3, "disagree": 0}, "on_each_pair's_order": {"agree": 2, "disagree": 0, "too_close_to_tell": 1}, "mean_difference": -0.333, "mean_absolute_difference_as_percent_of_the_mean_size": 1.9, "mean_absolute_difference_in_changes_between_members_as_percent_of_their_mean_size": 37.5}}}]}